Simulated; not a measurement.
{"material": "amorphous Si₅₄Mg₂₉La₁₁K₆ oxide", "nominal_atomic_percent": {"K": 2.34, "La": 4.29, "Mg": 11.31, "O": 61.01, "Si": 21.05}, "how_its_cells_were_made": "The learned potential PET-MAD-S 1.6 cooled 6 melts of about 99 atoms (starting temperature 3400 to 4100 K) at 76 to 90 K/ps, with its pressure corrected to DFT's, to 45% of their starting temperature, and then to 300 K in a few ps. VASP, in r²SCAN+rVV10 without spin, then relaxed each glass's atoms and volume at 0 K. Springs kept the hot anions from pairing. So fast a quench leaves more disorder than a real glass has, and the composition may really crystallise or unmix.", "cell": "Number 1 of 6. One cell's values scatter about the glass's.", "atoms_in_the_cell": {"K": 2, "La": 4, "Mg": 11, "O": 60, "Si": 21}, "structure": {"method": "A learned potential's quench, last relaxed in r²SCAN+rVV10 by our DFT code.", "cubic_cell_side_angstrom": 11.006, "positions_angstrom": {"K": [[7.51, 0.53, 9.18], [0.12, 9.06, 6.73]], "La": [[4.29, 10.4, 5.93], [9.26, 5.4, 3.93], [9.11, 4.56, 7.75], [10.83, 3.35, 0.01]], "Mg": [[0.43, 9.69, 10.94], [8.85, 9.21, 0.97], [6.31, 4.13, 1.07], [3.5, 9.98, 9.38], [6.42, 6.93, 1.93], [2.53, 1.97, 2.29], [0.18, 6.81, 1.53], [8.02, 7.76, 6.48], [3.65, 3.74, 5.07], [9.4, 1.33, 5.29], [1.51, 2.32, 6.15]], "O": [[8.04, 9.78, 3.05], [2.82, 6.73, 9.74], [7.5, 1.14, 3.9], [1.46, 8.48, 1.18], [4.76, 7.41, 0.34], [6.98, 8.59, 0.78], [0.43, 7.86, 9.38], [3.25, 5.83, 3.9], [3.49, 2.01, 6.3], [6.15, 8.18, 9.23], [5.3, 5.39, 2.26], [0.9, 1.01, 7.94], [4.47, 3.16, 8.53], [1.77, 10.65, 10.02], [1.8, 10.61, 2.8], [7.27, 5.79, 0.59], [3.38, 0.83, 8.62], [4.02, 8.92, 7.87], [9.11, 1.77, 1.96], [9.73, 5.23, 1.52], [3.72, 1.02, 1.09], [3.52, 3.52, 2.96], [5.3, 4.34, 5.8], [1.76, 10.53, 5.5], [10.53, 2.59, 6.55], [1.65, 2.44, 10.03], [6.6, 4.51, 8.21], [9.13, 4.77, 10.01], [9.75, 8.04, 2.39], [3.01, 5.58, 1.18], [7.57, 5.78, 6.25], [4.81, 5.03, 10.26], [9.13, 3.03, 4.31], [10.29, 10.59, 1.23], [7.31, 3.62, 2.58], [3.92, 9.49, 1.96], [0.63, 1.88, 1.71], [6.41, 3.03, 10.45], [5.57, 0.85, 7.35], [7.58, 7.14, 3.46], [9.11, 7.39, 8.13], [4.98, 10.0, 10.72], [2.38, 8.24, 3.68], [9.38, 7.22, 10.87], [1.83, 1.79, 4.22], [9.75, 2.26, 9.04], [6.34, 8.75, 6.67], [1.66, 6.83, 5.77], [10.48, 5.38, 6.02], [9.58, 9.5, 9.97], [9.23, 8.29, 5.06], [1.94, 4.22, 6.03], [0.69, 5.63, 10.79], [9.41, 0.37, 7.04], [0.66, 6.17, 3.36], [6.13, 0.11, 1.81], [10.63, 0.46, 3.83], [5.63, 10.28, 4.22], [0.95, 5.61, 8.12], [5.17, 6.51, 7.38]], "Si": [[1.04, 5.47, 6.46], [3.78, 5.05, 2.56], [6.08, 5.28, 6.77], [8.81, 5.72, 0.26], [1.24, 6.41, 9.52], [2.36, 9.15, 2.33], [9.75, 7.99, 9.45], [5.4, 8.07, 7.77], [1.28, 0.28, 4.2], [4.64, 10.77, 1.22], [8.68, 8.34, 3.56], [3.82, 6.14, 10.88], [5.61, 3.89, 9.39], [1.92, 6.75, 4.15], [6.78, 10.8, 3.28], [10.47, 0.86, 2.17], [4.35, 1.82, 7.66], [8.18, 2.45, 3.13], [1.87, 1.08, 9.28], [10.32, 1.49, 7.75], [5.79, 8.52, 10.75]]}}, "density": {"method": "The volume that VASP's r²SCAN+rVV10 gave after the learned potential's quench.", "known_error": "It was 4% from the measured density (root mean square) in 45 oxide glasses and dense films.", "g_per_cm3": 3.05}, "thermal_conductivity": {"method": "Calculated by the harmonic theory of Allen and Feldman, in r²SCAN+rVV10 without spin, by our plane-wave PAW DFT code. That relaxed the cell's atoms again at its volume, to 0.003 eV/Å, and found its force constants by perturbation theory, at 500 eV and Γ. They were interpolated to 4×4×4 wavevectors, with the long-ranged forces of the Born charges. A mode's diffusivity sums its couplings to the others by the heat flux, and we gave that sum's delta function a Gaussian's standard deviation of 1.4 meV, which is four spacings of the lower half of the modes. The modes have Bose–Einstein statistics, and the structure is frozen at every temperature. Anharmonicity, the long free paths of sound waves, any electrons' heat and a film's interfaces are left out.", "known_error": "It usually reads low, and it failed its check on films. For about 55 bulk oxide glasses at room temperature, it gave a median 0.8 of the measured value, and 0.65 to 1.1 for eight in ten. About a quarter of those were measured as diffusivities, which we multiplied by our own heat capacities. For 19 oxide and nitride films the median was 0.8 too, but that range was 0.5 to 1.6, and it predicted the changes between one laboratory's films no better than assuming none. In–Zn and In–Ga–Zn oxides read 0.45 to 0.75, and no oxide of Hf or Zr could be checked. Other temperatures are nearly unchecked, and the cold values can be much lower still, as Si₃N₄'s was at 100 K.", "at_300_k_w_per_m_k": 0.764, "along_x_y_and_z_at_300_k_w_per_m_k": [0.749, 0.7, 0.843], "by_temperature_w_per_m_k": {"100 K": 0.388, "150 K": 0.536, "200 K": 0.638, "250 K": 0.711, "300 K": 0.764, "400 K": 0.836, "500 K": 0.88, "600 K": 0.908}}, "dielectric_response": {"method": "Perturbation theory in r²SCAN+rVV10 by our DFT code, on a shifted 2×2×2 mesh, with the ions' part from the harmonic modes at Γ. One soft mode can dominate that part in a cell.", "known_error": "These weren't themselves checked against measurements. In 356 oxide cells both constants were a median 2% above those of a method in VASP, whose static constant erred by about 25% against measured oxides. That one was 1.6 to 1.8 times too high for five of nine films with much La or Zr, and only 0.4 to 0.6 of the four highest measured constants, those of Nb₂O₅, SrTa₂O₆, LaLuO₃ and a bismuth borate.", "electronic_dielectric_constant": 2.58, "static_dielectric_constant": 7.39, "mean_born_charges_e": {"K": 1.21, "La": 3.82, "Mg": 2.02, "O": -1.74, "Si": 3.06}}, "run_times": ["r²SCAN+rVV10 relaxation, perturbation theory with a field and Allen–Feldman sums in our DFT code (98 atoms): 424 s on 16 vCPUs (AMD EPYC)."]}